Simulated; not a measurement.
{"material": "amorphous Si₆₈Al₁₉Zr₁₃ oxide", "family": "optical oxide films and glasses", "design": {"base": "Si", "second": "Al", "second_percent": 19, "third": "Zr", "third_percent": 13, "fourth": null, "fourth_percent": 0}, "nominal_atomic_percent": {"Al": 6.54, "O": 65.58, "Si": 23.41, "Zr": 4.48}, "method": "One cell of this glass, which learned potentials quenched from the melt and DFT then relaxed. One cell's values scatter about the glass's. Springs kept the hot anions from pairing. So fast a quench leaves more disorder than a real glass has, and the composition may really crystallise or unmix. VASP then calculated the cells in r²SCAN+rVV10 at one k-point, without spin. A cell counts as relaxed if no force is over 0.15 eV/Å. A learned potential proposes how the ions follow a strain or a field, and directions in which it slides are pinned. That can leave one cell's modulus a fifth too high. The moduli are Voigt's averages, an upper bound. Neighbours are counted within 1.32 times the cation's usual distance to its three nearest anions, and their means are over the cations. The mean bond length averages each kind of bond's median. The formation energy is from the elements' crystals and molecules, whose runs had their own cutoff and k-meshes, with no correction. The electrons' responses are plain r²SCAN's. The spectrum is of independent electrons on a finer mesh, with the empty bands raised by HSE06's shift. Tauc's line is fitted where α is 30,000 to 200,000 per cm, and no gap is given where it ends well below the cells' lowest transitions. The index is at 633 nm, from ε∞ in a finite field, with that spectrum's dispersion.", "check_against_measurements": {"summary": "Against measurements on dense films and bulk glasses of oxides and oxynitrides, this method's mean error, and its root-mean-square error in a change, were: density 1% low and 5% (45 cases); Young's modulus 18% low and 21% (29 cases); index 1% high and 3% (34 cases); dielectric constant κ 3% low and 37% (76 cases); Tauc gap 13% low and 23% (31 cases, and 1 with no value). Over amorphous materials of all sorts, they were 1% high and 2% for 50 bond lengths, and 1% high and 13% for 53 coordination numbers. No formation energy or thermal conductivity was compared.", "properties": {"density": {"bar": "met", "least_change_taken_as_resolved": "12%"}, "Young's modulus": {"bar": "missed, with an error in a change of 21% (23% among films), against a bar of 11% and 64% for predicting no change", "least_change_taken_as_resolved": "26%"}, "refractive index": {"bar": "missed, with an error in a change of 4.1% among films, against a bar of 3.5% and 19% for predicting no change", "least_change_taken_as_resolved": "7%"}, "dielectric constant κ": {"bar": "missed, with an error in a change of 37% (45% among films), against a bar of 15% and 90% for predicting no change", "least_change_taken_as_resolved": "57%"}, "Tauc gap": {"bar": "missed, with an error in a change of 23%, against a bar of 9% and 39% for predicting no change", "least_change_taken_as_resolved": "26%"}, "mean bond length": {"bar": "missed, with an error in a change of 2.7% among films, against a bar of 2% and 22% for predicting no change", "least_change_taken_as_resolved": "4%"}, "mean coordination number": {"bar": "missed, with an error in a change of 13% (15% among films), against a bar of 10% and 69% for predicting no change", "least_change_taken_as_resolved": "17%"}}}, "atoms_in_the_cell": {"Al": 6, "O": 63, "Si": 23, "Zr": 4}, "density_g_per_cm3": 2.802, "youngs_modulus_gpa": 64.819, "mean_coordination": 4.091, "mean_bond_length_angstrom": 1.697, "formation_energy_ev_per_atom": -3.038, "bulk_modulus_gpa": 38.207, "shear_modulus_gpa": 26.626, "failures": [], "structure_from_the_learned_potential": {"cubic_cell_side_angstrom": 10.896, "positions_angstrom": {"Al": [[7.337, 9.962, 4.499], [4.345, 0.647, 4.747], [8.356, 8.115, 7.134], [9.307, 10.559, 8.322], [8.729, 4.436, 1.246], [6.687, 2.686, 10.868]], "O": [[10.762, 5.691, 8.825], [5.02, 7.361, 5.132], [1.648, 5.337, 2.145], [8.938, 10.381, 4.08], [3.437, 10.258, 3.917], [0.075, 0.313, 2.316], [7.522, 8.338, 8.618], [5.996, 3.455, 9.519], [9.886, 9.132, 7.263], [8.448, 10.843, 1.571], [1.217, 3.847, 4.29], [2.346, 5.418, 8.273], [2.667, 9.158, 1.332], [1.466, 4.61, 10.688], [10.046, 4.245, 2.512], [0.87, 2.026, 6.184], [4.856, 2.035, 3.773], [1.45, 10.058, 9.901], [4.943, 10.378, 1.876], [8.82, 6.424, 6.954], [3.322, 1.045, 6.067], [5.459, 1.768, 0.809], [3.591, 6.097, 0.189], [8.621, 6.102, 1.966], [5.728, 7.588, 10.526], [1.394, 10.252, 6.853], [6.072, 0.081, 5.365], [7.09, 3.818, 1.272], [0.788, 1.424, 10.824], [9.702, 3.575, 5.199], [7.92, 1.773, 5.646], [4.631, 5.109, 3.727], [7.547, 3.808, 3.908], [3.712, 3.843, 1.394], [9.096, 10.214, 9.984], [10.635, 6.653, 0.323], [7.633, 6.003, 9.672], [8.094, 1.737, 10.538], [6.526, 8.829, 3.473], [3.339, 5.771, 6.028], [6.577, 10.51, 10.669], [3.965, 10.689, 10.422], [9.13, 1.854, 3.243], [5.885, 1.782, 7.401], [9.606, 4.347, 10.587], [2.75, 7.096, 3.844], [10.697, 6.259, 4.247], [0.476, 4.711, 6.642], [3.257, 8.236, 9.754], [0.981, 7.451, 7.124], [7.306, 3.982, 7.368], [2.607, 0.735, 1.821], [7.85, 10.86, 7.425], [4.575, 4.009, 7.4], [0.446, 8.842, 4.962], [10.605, 0.77, 8.451], [7.379, 8.604, 5.755], [4.648, 6.376, 8.512], [8.271, 8.006, 0.295], [10.241, 8.248, 2.233], [7.338, 6.417, 4.41], [2.145, 1.297, 8.432], [1.127, 2.771, 1.982]], "Si": [[6.918, 0.904, 6.563], [7.261, 7.577, 9.994], [2.818, 9.54, 10.586], [9.414, 0.311, 2.791], [0.977, 5.909, 7.602], [5.243, 0.194, 0.462], [3.395, 10.295, 2.328], [2.683, 4.948, 0.869], [1.952, 0.925, 6.85], [0.505, 8.94, 6.559], [6.476, 7.726, 4.624], [0.038, 5.289, 10.423], [9.422, 7.354, 1.202], [3.918, 6.288, 4.591], [0.425, 3.457, 5.628], [0.988, 0.67, 9.41], [1.128, 1.259, 1.498], [3.793, 5.4, 7.532], [0.765, 4.091, 2.763], [4.313, 7.037, 9.972], [8.111, 0.155, 10.892], [5.927, 3.312, 7.944], [8.502, 2.649, 4.476]], "Zr": [[8.611, 5.077, 8.326], [5.255, 3.526, 2.655], [8.925, 5.449, 4.037], [0.875, 7.676, 3.482]]}}, "structure_relaxed_by_dft": {"cubic_cell_side_angstrom": 10.892, "positions_angstrom": {"Al": [[7.346, 9.955, 4.508], [4.355, 0.636, 4.746], [8.356, 8.104, 7.133], [9.306, 10.554, 8.318], [8.724, 4.427, 1.273], [6.687, 2.684, 10.863]], "O": [[10.747, 5.678, 8.828], [5.018, 7.371, 5.131], [1.655, 5.343, 2.145], [8.949, 10.373, 4.089], [3.445, 10.247, 3.912], [0.079, 0.319, 2.319], [7.518, 8.348, 8.611], [6.032, 3.477, 9.508], [9.877, 9.135, 7.258], [8.444, 10.825, 1.572], [1.23, 3.86, 4.298], [2.337, 5.412, 8.276], [2.651, 9.157, 1.328], [1.461, 4.603, 10.689], [10.046, 4.249, 2.528], [0.881, 2.027, 6.189], [4.882, 2.015, 3.768], [1.431, 10.06, 9.897], [4.944, 10.355, 1.858], [8.825, 6.416, 6.957], [3.334, 1.035, 6.068], [5.456, 1.749, 0.776], [3.596, 6.084, 0.183], [8.615, 6.1, 1.974], [5.714, 7.599, 10.516], [1.396, 10.25, 6.864], [6.072, 0.075, 5.367], [7.083, 3.809, 1.279], [0.789, 1.438, 10.824], [9.708, 3.556, 5.197], [7.898, 1.784, 5.639], [4.631, 5.112, 3.735], [7.553, 3.819, 3.896], [3.72, 3.835, 1.4], [9.111, 10.2, 9.981], [10.623, 6.646, 0.326], [7.621, 6.006, 9.654], [8.091, 1.725, 10.534], [6.539, 8.834, 3.467], [3.329, 5.778, 6.024], [6.582, 10.48, 10.654], [3.959, 10.663, 10.406], [9.109, 1.851, 3.23], [5.883, 1.787, 7.41], [9.589, 4.339, 10.602], [2.755, 7.106, 3.83], [10.711, 6.266, 4.239], [0.465, 4.716, 6.639], [3.225, 8.217, 9.749], [0.973, 7.453, 7.137], [7.289, 4.0, 7.324], [2.61, 0.735, 1.82], [7.856, 10.867, 7.419], [4.558, 4.005, 7.401], [0.444, 8.839, 4.965], [10.589, 0.791, 8.454], [7.385, 8.594, 5.751], [4.642, 6.377, 8.502], [8.258, 8.005, 0.296], [10.232, 8.258, 2.227], [7.326, 6.409, 4.396], [2.148, 1.302, 8.437], [1.131, 2.776, 1.997]], "Si": [[6.908, 0.908, 6.564], [7.25, 7.582, 9.986], [2.798, 9.529, 10.574], [9.413, 0.304, 2.79], [0.965, 5.908, 7.608], [5.243, 0.175, 0.442], [3.399, 10.289, 2.322], [2.686, 4.939, 0.869], [1.963, 0.925, 6.854], [0.504, 8.938, 6.563], [6.475, 7.722, 4.614], [0.028, 5.277, 10.426], [9.409, 7.352, 1.205], [3.915, 6.296, 4.591], [0.434, 3.459, 5.631], [0.981, 0.682, 9.409], [1.132, 1.267, 1.501], [3.78, 5.4, 7.526], [0.771, 4.101, 2.771], [4.303, 7.034, 9.963], [8.113, 0.139, 10.887], [5.924, 3.326, 7.932], [8.496, 2.65, 4.47]], "Zr": [[8.604, 5.057, 8.328], [5.27, 3.534, 2.668], [8.935, 5.458, 4.062], [0.886, 7.694, 3.465]]}}, "run_times": ["melt and quench on the learned potential PET-MAD-S 1.6 (with VASP's single points, to correct its pressure), 6 runs (96 to 102 atoms): 2,820 to 7,006 s each on 4 vCPUs (AMD EPYC, Intel Xeon).", "r²SCAN+rVV10 relaxation in VASP, 6 runs (96 to 102 atoms): 226 to 491 s each on 16 vCPUs (AMD EPYC, Intel Xeon).", "r²SCAN response to a field in VASP, 4 runs (96 to 102 atoms): 894 to 1,378 s each on 16 vCPUs (Intel Xeon).", "r²SCAN response to a field in VASP (again, by damped steps, as the Born charges had missed their sum rule), 2 runs (99 to 102 atoms): 1,984 to 2,295 s each on 16 vCPUs (AMD EPYC).", "r²SCAN+rVV10 force constants in VASP, 4 runs (96 to 102 atoms): 463 to 914 s each on 16 vCPUs (AMD EPYC, Intel Xeon).", "r²SCAN+rVV10 elastic constants in VASP, 6 runs (96 to 102 atoms): 590 to 1,247 s each on 16 vCPUs (AMD EPYC, Intel Xeon).", "HSE06 levels in VASP, 4 runs (96 to 102 atoms): 121 to 173 s each on 16 vCPUs (AMD EPYC, Intel Xeon).", "r²SCAN optical spectrum in VASP, 4 runs (96 to 102 atoms): 507 to 1,049 s each on 16 vCPUs (AMD EPYC)."]}